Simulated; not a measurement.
{"formula": "Ag", "space_group": "P6_3/mmc", "property": "dilute substitutional solute", "of": {"solute": "Si"}, "method": {"name": "r²SCAN supercell, relaxed in a fixed cell and corrected for its strain", "program": "dft", "known_error": "In pure non-magnetic metals, plain r²SCAN missed 22 measured heats of solution by 0.13 eV on average and up to 0.5, 32 changes of volume by 0.6 Å³ and up to 3.8, with transition metals' the worst, and 18 bindings with a vacancy by 0.07 eV and up to 0.2, and all three heats at saturation were 0.3 to 0.7 eV too high."}, "notes": ["One atom of Si took the place of one of Ag in a supercell of 48 atoms that repeats every 9.5 Å, and the atoms were relaxed in the fixed cell. Each of two unlike sites was calculated.", "An element's sites are numbered in the order in which the structure lists them."], "values": {"replaces": "Ag", "site": ["Ag", "2c", "1/3", "2/3", 0.25], "heat_of_solution_from_its_element_eV": 0.78, "heat_of_solution_at_saturation_eV": 0.78, "change_of_volume_Å3_per_solute_atom": -2.9}, "structure": {"cell": {"a": 2.9, "c": 9.504}, "sites": [["Ag", "2a", 0, 0, 0], ["Ag", "2c", "1/3", "2/3", 0.25]], "relaxed_in": "r²SCAN", "starting_structure": "a calculated one from the Materials Project"}, "ground_state": {"method": "r²SCAN", "program": "dft", "energy_above_hull_meV_per_atom": 0, "magnetic_order": "none"}, "notes_on_the_results": {"notes": ["Its heat of solution on Ag2 is 0.78 eV, counted from Si (space group Fd-3m). The heat would be 0.79 eV on Ag1. None of the compounds of Si that were calculated would form first, so the heat at saturation is the same. The higher the heat at saturation, the less dissolves.", "With the Si on Ag2, relaxing moves the nearest atoms: 12 Ag by 0.03 Å inwards. The Si stays on the site, and as nearest neighbours has 12 Ag at 2.88 Å. By the cell's stress and the host's bulk modulus, each atom of Si would shrink the crystal by 2.9 Å³, or 17% of a mean atom's volume. This state has no moments, and no run started with one on the solute.", "On Ag1 the Si would change the volume by −2.9 Å³, and has 12 Ag at 2.88 Å.", "No site between the atoms was calculated. Each cell was relaxed again after the Si had been pushed 0.3 Å off its place, so that no symmetry could hold it. That gained no more than 0.02 eV. A lower form may still have been missed. Zero-point motion and the entropy of vibrations are left out."]}, "run_times": {"this_property": ["Choice of a supercell: 4 s on 16 vCPUs (AMD EPYC).", "r²SCAN single point (4 atoms, 2,592 k-points): 12 s on 4 vCPUs (AMD EPYC).", "r²SCAN single point, 2 runs (4 atoms, 2,592 k-points): 12 s each on 4 vCPUs (AMD EPYC).", "r²SCAN single point, 4 runs (48 atoms): from 35 s (3×3×3 k-mesh, spin-polarised) to 1.7 min (6×6×6 k-mesh) on 16 vCPUs (AMD EPYC), summing to 4.3 min.", "r²SCAN relaxation in a fixed cell, 6 runs (48 atoms, 3×3×3 k-mesh, 4 steps): 22 to 90 s each on 16 vCPUs (AMD EPYC), summing to 5.1 min.", "Together these used 2.6 vCPU-hours.", "Its runs, timed or not, include those on the perfect crystal, but not any shared ones behind its elements' energies and its competing phases."]}}